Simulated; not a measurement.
{"formula": "Y2Ir3CuP4", "space_group": "P-4m2", "property": "Bader charges", "method": {"name": "r²SCAN, with Bader's analysis of the density", "program": "our DFT code", "known_error": "In our tests on over 100 crystals, our DFT code's and VASP's mean charges of an element differed by 0.01 e in the median, and by about 0.3 e at most, in perchlorates, where our DFT code's match a calculation with all the electrons."}, "notes": ["Sites are numbered by element in the order of the structure's list, and are given only where an element's atoms differ by 0.05 e or more.", "A Bader charge is not an oxidation state: in a salt it's usually smaller, and in an alloy it also counts how the atoms share the space.", "Our own script averages the atoms' charges, and gives any maximum of the density on a bond between two like atoms of a non-metal or metalloid to those atoms.", "Electrons between the atoms, as in an electride, count as an atom's unless the density has a maximum there.", "The values leave out spin–orbit coupling."], "values": {"mean_charges_e": {"Y": 1.8, "Ir": -0.8, "Cu": 0.2, "P": -0.35}, "charges_of_unlike_sites_e": {"P1": -0.14, "P2": -0.13, "P3": -0.57}, "mean_basin_volumes_Å3": {"Y": 14.4, "Ir": 19.5, "Cu": 12.3, "P": 15.3}}, "structure": {"cell": {"a": 4.132, "c": 9.419}, "sites": [["Y", "2g", 0, 0.5, 0.255], ["Ir", "1a", 0, 0, 0], ["Ir", "2g", 0, 0.5, 0.6139], ["Cu", "1b", 0.5, 0.5, 0], ["P", "1c", 0.5, 0.5, 0.5], ["P", "1d", 0, 0, 0.5], ["P", "2g", 0, 0.5, 0.8638]], "relaxed_in": "r²SCAN", "starting_structure": "a calculated one from the Alexandria database"}, "ground_state": {"method": "r²SCAN", "program": "our DFT code", "energy_above_hull_meV_per_atom": 101, "magnetic_order": "none"}, "run_times": {"this_property": ["Our DFT code, r²SCAN single point with Bader charges (10 atoms, 576 k-points): 40 s on 4 vCPUs (Intel Xeon)."]}}